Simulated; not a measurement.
{"formula": "Ge4TeSe3", "space_group": "Pmn2_1", "property": "surface energy and band edges", "of": {"face": "(0 1 0)", "termination": "2 Ge, with 2 Se at 0.11 Å beneath it as cut"}, "method": {"name": "r²SCAN+rVV10 on a slab, with HSE06 for the band edges that are marked so", "program": "dft", "known_error": "In our tests on ten faces, ionisation energies were on average 0.4 eV off in HSE06 and 0.8 in r²SCAN, and up to 1.1 and 1.7 too low (MgO), and seven faces' affinities 0.3 and 0.4 eV off on average, and up to 0.9 and 1.2; the surface energy is untested."}, "notes": ["The slab is bare and stoichiometric. A learned potential (PET-OMat) chose its cut and starting positions, from which r²SCAN+rVV10 relaxed it, with its middle held. A reconstruction may have been missed.", "The values leave out spin–orbit coupling.", "The remaining notes are on the crystal's structure and ground state.", "Without spin–orbit coupling, a narrow gap in r²SCAN+rVV10 of a compound of Sb, Te, Hg or Tl can be too wide as well as too narrow."], "caution": "Some of these results are doubtful; see the notes after them.", "structure": {"cell": {"a": 11.43, "b": 5.817, "c": 5.823}, "sites": [["Ge", "2a", 0, 0.2087, 0], ["Ge", "2a", 0, 0.7597, 0.4687], ["Ge", "4b", 0.2452, 0.712, 0.9689], ["Te", "2a", 0, 0.2449, 0.5223], ["Se", "2a", 0, 0.7632, 0.0276], ["Se", "4b", 0.2495, 0.2698, 0.0242]], "relaxed_in": "r²SCAN+rVV10", "starting_structure": "a calculated one from the Alexandria database", "slab": {"atoms": 48, "thickness_A": 17.5, "surface_cell": {"a": 5.82, "b": 11.43, "gamma": 90.0}}}, "values": {"surface_energy_J_per_m2": 0.36, "ionisation_energy_eV": 4.48, "electron_affinity_eV": 3.81, "ionisation_energy_hse06_eV": 4.56, "electron_affinity_hse06_eV": 3.67, "gap_at_face_eV": 0.67, "tensile_surface_stress_averaged_over_directions_N_per_m": 0.2, "outer_atoms_move_out_from_slab_middle_A": {"Ge": -0.48}}, "ground_state": {"method": "r²SCAN+rVV10", "program": "dft", "energy_above_hull_meV_per_atom": 69, "magnetic_order": "none"}, "notes_on_the_results": {"notes": ["The surface stress isn't converged with thickness: a thinner slab gives -0.2 N/m.", "The final run, on a finer mesh than the relaxation's, leaves forces of up to 0.10 eV/Å, so the moves are rough.", "The cut breaks 6.0 Ge–Se (2.59 Å) and 3.0 Ge–Te (3.01 Å) bonds per nm², besides 3.0 Ge–Se (3.23 Å) contacts, for the two new faces together.", "Another cut of this face gives 0.32 J/m²."]}, "run_times": {"this_property": ["The learned potential PET-OMat, first guess at the structure, which DFT may not use (16 atoms): 10 s on 4 vCPUs (Intel Xeon).", "The learned potential PET-OMat, screening and relaxations of candidate slabs, 3 runs (at most 128 atoms): from 72 s (1 face) to 7.0 min (12 faces) on 16 vCPUs, summing to 9.4 min.", "r²SCAN+rVV10 single point, 11 runs (cell with vacuum): from 14 s (32 atoms, 6 k-points) to 56 s (48 atoms, 15 k-points) on 16 vCPUs (AMD EPYC), summing to 5.8 min.", "r²SCAN+rVV10 single point, 3 runs (cell with vacuum): from 25 s (16 atoms, 9 k-points) to 52 s (32 atoms, 6 k-points) on 4 vCPUs (AMD EPYC), summing to 2.1 min.", "r²SCAN+rVV10 single point, 5 runs: from 20 s (16 atoms, 90 k-points) to 66 s (32 atoms, 15 k-points, cell with vacuum) on 4 vCPUs, summing to 3.5 min.", "r²SCAN+rVV10 single point (32 atoms, 15 k-points, cell with vacuum): 4 s on one H100 GPU.", "r²SCAN+rVV10 relaxation in a fixed cell, 2 runs (cell with vacuum, 6 steps): 77 s (16 atoms, 16 k-points) and 90 s (32 atoms, 8 k-points) on 4 vCPUs (Intel Xeon).", "r²SCAN+rVV10 relaxation in a fixed cell, 2 runs (32 atoms, 8 k-points, cell with vacuum): 5 s (6 steps) and 5 s (5 steps) on one H100 GPU.", "r²SCAN+rVV10 relaxation in a fixed cell, 6 runs (cell with vacuum): from 27 s (32 atoms, 8 k-points, 5 steps) to 68 s (48 atoms, 8 k-points, 6 steps) on 16 vCPUs (AMD EPYC), summing to 5.2 min.", "r²SCAN+rVV10 single point with band energies, 5 runs (cell with vacuum): from 63 s (32 atoms, 25 k-points, bands at 38 k-points) to 2.0 min (48 atoms, 15 k-points, bands at 22 k-points) on 16 vCPUs (AMD EPYC), summing to 7.7 min.", "r²SCAN+rVV10 single point with band energies (16 atoms, 75 k-points, bands at 1 k-point): 32 s on 4 vCPUs (AMD EPYC).", "HSE06 single point with band energies (16 atoms, 75 k-points, bands at 4 k-points): 64 s on 32 vCPUs (AMD EPYC).", "HSE06 single point, 5 runs (cell with vacuum): from 31 s (16 atoms, 9 k-points) to 2.0 min (32 atoms, 6 k-points) on 16 vCPUs (AMD EPYC), summing to 7.6 min.", "Together these used 11 vCPU-hours and 14 s of an H100.", "These runs were for 5 cuts of its faces together."]}}